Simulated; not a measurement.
{"formula": "AgSnF6", "space_group": "P-1", "property": "effective masses", "method": {"name": "r²SCAN without spin–orbit coupling or phonons, as the bare bands' conductivity masses, averaged over each edge's carriers at 300 K", "program": "The DFT code and BoltzTraP2 26.3.1"}, "notes": ["A carrier's mass is the harmonic mean over directions.", "The distance to the next band is the least at one k-point, among the states within 0.1 eV of the edge.", "The moments are held in their order, which a real crystal may have lost at 300 K. Another order, even of nearly the same energy, can halve or double a heavy mass.", "Values are capped at 50 mₑ. A heavier mass is only rough, and the interpolation's noise can make it far too light.", "The remaining notes are on the crystal's structure and ground state.", "r²SCAN can choose the wrong magnetic order, or give one to a crystal that really has none."], "caution": "Some of these results are doubtful; see the notes after them.", "values": {"electron_mass_mₑ": 20, "electron_masses_by_direction_mₑ": {"along a": 7.6, "at 6° from the normal to the ab plane": "over 50", "at 30° from b": "over 50"}, "electron_density_of_states_mass_mₑ": 17, "effective_density_of_conduction_states_at_300_K_per_cm3": 1.8e+21, "distance_to_the_next_conduction_band_of_its_spin_eV": 3.1, "hole_mass_mₑ": 8.3, "hole_masses_by_direction_mₑ": {"at 23° from the normal to the ab plane": 3.4, "at 8° from a": 16, "at 38° from b": "over 50"}, "hole_density_of_states_mass_mₑ": 8.9, "effective_density_of_valence_states_at_300_K_per_cm3": 6.7e+20, "distance_to_the_next_valence_band_of_its_spin_eV": 0.27}, "structure": {"cell": {"a": 5.149, "b": 5.177, "c": 5.634, "alpha": 65.56, "beta": 88.91, "gamma": 60.87}, "sites": [["Ag", "1a", 0, 0, 0], ["Sn", "1f", 0.5, 0, 0.5], ["F", "2i", 0.1235, 0.1353, 0.2655], ["F", "2i", 0.2486, 0.1652, 0.7378], ["F", "2i", 0.4369, 0.4367, 0.2791]], "relaxed_in": "r²SCAN", "starting_structure": "a measured one from the Crystallography Open Database"}, "ground_state": {"method": "r²SCAN", "program": "dft", "energy_above_hull_meV_per_atom": 0, "magnetic_order": "antiferromagnetic"}, "notes_on_the_results": {"notes": ["Electrons: 7.62 mₑ along a, 83 at 6° from the normal to the ab plane and 290 at 30° from b, with a harmonic mean of 20.5. Their density-of-states mass, with all bands and valleys, is 17.2 mₑ. At the edge's own wavevector, the next band of its spin lies 4.89 eV higher. Among the states within 0.1 eV of the edge, that vertical distance falls to about 3.10 eV.", "Holes: 3.39 mₑ at 23° from the normal to the ab plane, 16.2 at 8° from a and 150 at 38° from b, with a harmonic mean of 8.25. Their density-of-states mass, with all bands and valleys, is 8.93 mₑ. At the edge's own wavevector, the next band of its spin lies 0.40 eV lower. Among the states within 0.1 eV of the edge, that vertical distance falls to about 0.27 eV.", "The gap of these bands, 1.01 eV, is well under HSE06's, 2.88, so their edges may be other states than the real ones, or have other shapes.", "The magnetic cell is twice as large as the crystal's primitive cell. That folds the bands, so the next band can be the same one, brought from another wavevector.", "The remaining notes are on the crystal's structure and ground state.", "Without a U, the gap in r²SCAN of a compound with moments on an open d shell can be several times too narrow."], "on_the_method": {"known_error": "We have no test on magnets or on bands as narrow as its electrons' and holes', whose masses depend strongly on the functional, and whose real carriers often hop as small polarons."}}, "run_times": {"this_property": ["r²SCAN single point with band energies, 5 runs (16 atoms, 168 k-points, spin-polarised): from 12 s (bands at 1 k-point) to 54 s (bands at 320 k-points) on 16 vCPUs, summing to 3.2 min.", "BoltzTraP2, band interpolation and Boltzmann transport (16 atoms, 8 bands, 353 irreducible k-points): 5 s on 4 vCPUs (Intel Xeon).", "Together these used 52 vCPU-minutes."]}}